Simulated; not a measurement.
{"formula": "LaOs2Si2", "space_group": "I4/mmm", "property": "electric field gradients and quadrupole couplings", "method": {"name": "r²SCAN", "program": "dft", "known_error": "These runs use's own PAW data, which differ from the ground state's."}, "notes": ["The gradients are for atoms at rest. Vzz is the tensor's principal value of largest size. A coupling is the size of eQVzz/h, for the isotope's tabulated quadrupole moment Q (Stone, IAEA, INDC(NDS)-0833, 2021).", "Spin–orbit coupling is left out, which can move the gradients at and beside Os. In our tests it moved some heavy elements' by next to nothing, and Bi's in Bi₂Se₃ by over half.", "We haven't compared a gradient at Os with measurement, so the known error doesn't cover it."], "caution": "Some of these results are doubtful; see the notes after them.", "values": {"sites": {"La": {"Vzz_1e21_V_per_m2": -20.3, "asymmetry": 0.0, "isotope": "139La", "quadrupole_coupling_size_MHz": 101, "highest_NQR_line_MHz": 21.7}, "Os": {"Vzz_1e21_V_per_m2": 20.2, "asymmetry": 0.0, "Vzz_axis": "along c", "isotope": "189Os", "quadrupole_coupling_size_MHz": 420, "highest_NQR_line_MHz": 210}, "Si": {"Vzz_1e21_V_per_m2": 3.1, "asymmetry": 0.0}}}, "structure": {"cell": {"a": 4.234, "c": 10.019}, "sites": [["La", "2a", 0, 0, 0], ["Os", "4d", 0, 0.5, 0.25], ["Si", "4e", 0, 0, 0.3612]], "relaxed_in": "r²SCAN", "starting_structure": "a calculated one from the Materials Project"}, "ground_state": {"method": "r²SCAN", "program": "dft", "energy_above_hull_meV_per_atom": 0, "magnetic_order": "none"}, "notes_on_the_results": {"notes": ["By Löwdin's projections in the DFT code, Os's d orbitals hold 7.25 electrons, and dxy + dx²−y² − (dxz + dyz)/2 − dz² is −0.20, with z along the axis of Vzz. These counts move charge from anions to cations, so they compare only between sites with like neighbours, and to about 0.03 electron. A positive imbalance makes Vzz more positive, but uneven p orbitals, which aren't counted, often outweigh it.", "At La and Si, a coarser mesh of k-points may change the gradient by up to a quarter, or by 0.04 × 10²¹ V/m² where it is small."]}, "run_times": {"this_property": ["r²SCAN single point with electric field gradients (5 atoms, 4,608 k-points): 68 s on 4 vCPUs (Intel Xeon).", "r²SCAN single point with electric field gradients on a coarser k-mesh as a check (5 atoms, 2,025 k-points): 23 s on 4 vCPUs (Intel Xeon).", "r²SCAN single point (5 atoms, 972 k-points): 9 s on 4 vCPUs (AMD EPYC).", "Together these used 6.7 vCPU-minutes."]}}